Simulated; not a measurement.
{"step": "CH3CHCH* → CH3CCH* + H*", "face": "Rh(100)", "about": "Part of a network of reactions for the thermal atomic layer deposition of Rh on itself. The slab was cut from the crystal at rev-vdW-DF2's lattice (a = 3.811 Å), and is 7.6 Å thick, with its lowest 60% of atoms held. In rev-vdW-DF2 its surface energy is 14% above that of the lowest face that was tried, (111). In rev-vdW-DF2's tests of this slab with Cl, CO and an adatom, a finer k-mesh than the energies' moved an energy of adsorption by up to 0.01 eV (0.6%), a wider cell (where the site was the same) by 0.007 eV (0.4%), and more held layers by 0.02 eV (1.1%), where the percentages are of those energies' mean size.", "method": "Plane-wave PAW DFT in our DFT code. rev-vdW-DF2 made the structures and vibrations, from starts that learned potentials proposed, and r²SCAN+rVV10, optB88-vdW and RPBE are single points on those structures. optB88-vdW is close kin to rev-vdW-DF2, so their agreement shows little, and RPBE has no dispersion, so it binds large fragments too weakly. A star marks what is adsorbed. Each fragment is alone in its cell on a clean face, where a film that grows is crowded and rough. Energies are electronic, with no zero-point energy unless they say so. The slab is Rh80, with its lowest 48 atoms held, in a cell of 1.16 nm² by 25 Å, with a dipole correction. Its k-mesh is 2×2 shifted for structures and 3×3 for energies, which are extrapolated from a Gaussian smearing of 0.2 eV. Each energy had a search for lower electronic states. rev-vdW-DF2's also tested for a magnet, and the other methods have spin only where it found one. Wavenumbers are with the slab held still, so by the reduced mass the stretch of a bond to one of its atoms is too low, by up to about half where that atom is much the lighter. Reactants and products are each at their lowest found, and apart, from runs that aren't among those timed here. Atoms count as bonded within 1.22 times the sum of their covalent radii plus 0.1 Å, and hollows of different stacking aren't told apart.", "search": "The learned potential PET-MAD began 18 scans and 40 guesses with the bonds half made, and refined the lowest, which it also tried at 24 other places. Another learned potential climbed from 32 copies of the lowest tops. DFT tried 2 of the lowest paths, and a lower one may exist. Moves between sites and conformers are taken to be faster than the step. One calculator jumped between all these structures, which is the likely cause of any warning on its trajectory's energy.", "known_errors": ["Against 15 barriers of small molecules on Ru, Rh, Ir and NiAl, derived from measurements (three are those of functionals that match molecular beams, one of them RPBE), the mean absolute error was 0.41 eV (46% of the mean size) in rev-vdW-DF2, 0.50 (55%) in r²SCAN+rVV10, 0.35 (39%) in optB88-vdW and 0.16 (18%) in RPBE. On average rev-vdW-DF2 put the 7 from the gas 0.56 eV (77%) too low, the 5 splittings on the surface 0.29 eV (31%) too low and the 3 recombinations 0.28 eV (22%) too high. In rev-vdW-DF2, 29 differences between them of over 0.2 eV (0.87 on average) were 58% off, and 86% had the right sign. So rev-vdW-DF2 missed our pass mark (0.2 eV and 25%, with differences under 50% off and 85% right in sign). RPBE met it. Trends between faces are barely tested. No measured case had a halogen, a precursor or a large ligand, or was on Mo or a silicide.", "A random 162 steps were searched again on PET-MAD alone, about three times as hard and from another seed. In rev-vdW-DF2 its top was over 0.1 eV lower (about 14% of a typical barrier) in 24, and that much higher in 11. Only 10 of the lower ones were converged saddles that lead to the products, and those were at most 0.5 eV lower.", "As a test of the program alone, VASP made r²SCAN+rVV10 single points on the same structures for 1099 steps of smaller fragments without spin. Its barriers differed from our DFT code's by a mean 0.004 eV (0.6% of their mean size), and by at most 0.03."], "outcome": "The top is a saddle that was converged on DFT's forces, with a negative curvature along its mode. DFT relaxations from its two sides gave the structures before and after it. Those could stop at 0.05 eV/Å, so either may be a shelf and no true minimum.", "top_above_the_reactants_eV": {"rev-vdW-DF2": 0.07, "r²SCAN+rVV10": 0.06, "optB88-vdW": 0.1, "RPBE": 0.1, "range": "0.04 eV, of values near zero (0.04 eV without RPBE)"}, "reaction_energy_eV": {"rev-vdW-DF2": -0.72, "r²SCAN+rVV10": -0.79, "optB88-vdW": -0.71, "RPBE": -0.67, "range": "0.12 eV, 17% of their mean size (0.08 eV without RPBE)", "signs": "agree"}, "rates": {"about": "By transition-state theory, at kT/h over the highest in free energy of the top and the two sides, with no tunnelling, diffusion or count of equivalent paths. Where two fragments meet, a constant is per site, and is to be multiplied by both coverages. The adsorbate's atoms vibrate harmonically on a rigid slab, with imaginary modes and those under 50 cm⁻¹ raised to that, which understates the entropy of what is loosely bound.", "°C": [200, 300, 400], "forward": {"rev-vdW-DF2_zero_point_change_to_the_top_eV": -0.08, "rev-vdW-DF2_prefactor_over_the_top_at_300_°C_per_s": "6.4e+12", "log10_rate_constant_per_s": {"rev-vdW-DF2": [12.9, 12.9, 13.0], "r²SCAN+rVV10": [13.0, 13.0, 13.0], "optB88-vdW": [12.6, 12.7, 12.8], "RPBE": [12.6, 12.7, 12.8], "range": [0.4, 0.3, 0.2], "range_without_RPBE": [0.4, 0.3, 0.2]}}, "backward": {"rev-vdW-DF2_zero_point_change_to_the_top_eV": 0.01, "rev-vdW-DF2_prefactor_over_the_top_at_300_°C_per_s": "3.4e+12", "log10_rate_constant_per_s": {"rev-vdW-DF2": [4.0, 5.5, 6.6], "r²SCAN+rVV10": [3.4, 5.0, 6.1], "optB88-vdW": [3.9, 5.4, 6.5], "RPBE": [4.3, 5.7, 6.7], "range": [0.9, 0.7, 0.6], "range_without_RPBE": [0.6, 0.5, 0.5]}}}, "in_rev-vdW-DF2": {"apart": {"CH3CHCH*": "C to 2 Rh (×2); H to 1 Rh", "CH3CCH*": "C to 2 Rh (×2)", "H*": "H to 2 Rh"}, "along_the_path": {"before": {"eV_against_the_top_on_the_structures_mesh": -0.06, "parting_C3–H4_Å": 1.21, "bonded": "C to 2 Rh (×2); H to 1 Rh"}, "top": {"eV_against_the_top_on_the_structures_mesh": 0.0, "parting_C3–H4_Å": 1.47, "bonded": "C to 2 Rh (×2); H to 1 Rh"}, "after": {"eV_against_the_top_on_the_structures_mesh": -0.78, "parting_C3–H4_Å": 2.88, "bonded": "C to 2 Rh (×2); H to 2 Rh"}}, "at_the_top": {"bonds_to_the_slab_Å": {"C1–Rh(s)": [2.04, 2.06], "C3–Rh(s)": [2.1, 2.19], "H4–Rh(s)": [1.62]}, "own_bonds_Å": {"C1–H2": 1.11, "C1–C3": 1.45, "C3–C5": 1.52, "C5–H6": 1.1, "C5–H7": 1.1, "C5–H8": 1.1}, "bader_charge_e": -0.26, "bader_charges_e": {"C1": -0.23, "H2": 0.05, "C3": -0.18, "H4": 0.01, "C5": 0.03, "H6": 0.02, "H7": 0.02, "H8": 0.03}, "work_function_eV": {"clean": 5.37, "with_it": 4.89}, "d_band_centre_of_the_bonded_atoms_when_clean_eV": -1.7, "largest_move_of_a_slab_atom_Å": 0.12, "wavenumbers_cm-1": "627i 149 155 198 233 324 372 453 564 598 699 897 974 982 1090 1181 1339 1415 1422 1908 2913 2916 2980 3018", "structure_Å": "C1 0.00 0.00 1.50; H2 0.05 -0.62 2.41; C3 0.06 1.44 1.62; H4 -1.29 2.02 1.72; C5 0.51 2.05 2.94; H6 0.53 3.15 2.89; H7 -0.16 1.74 3.76; H8 1.52 1.69 3.18; Rh(s) -1.33 -0.64 0.09; Rh(s) 1.33 -0.64 0.07; Rh(s) -1.38 2.08 0.11; Rh(s) 1.32 2.05 0.06"}}, "run_times": ["a search for a fragment's poses with the learned potential PET-MAD (88 atoms): 561 s on 16 vCPUs (AMD EPYC).", "a search for a step's saddles with the learned potential PET-MAD (88 atoms): 967 s on 16 vCPUs (Intel Xeon).", "rev-vdW-DF2 search for a saddle and its ends in our DFT code, with the learned potential PET-MAD choosing the steps (88 atoms): 1,124 s on 16 vCPUs (Intel Xeon).", "rev-vdW-DF2 relaxation of a slab in our DFT code (80 atoms): 67 s on 16 vCPUs (Intel Xeon).", "rev-vdW-DF2 single point on a slab in our DFT code, with a search for lower electronic states, 3 runs (80 to 88 atoms): 36 to 1,369 s each on 16 vCPUs (AMD EPYC, Intel Xeon).", "r²SCAN+rVV10 single point on a slab in our DFT code, with a search for lower electronic states, 2 runs (80 to 88 atoms): 157 to 320 s each on 16 vCPUs (AMD EPYC).", "optB88-vdW single point on a slab in our DFT code, with a search for lower electronic states, 2 runs (80 to 88 atoms): 129 to 265 s each on 16 vCPUs (Intel Xeon).", "RPBE single point on a slab in our DFT code, with a search for lower electronic states, 2 runs (80 to 88 atoms): 75 to 153 s each on 16 vCPUs (AMD EPYC, Intel Xeon).", "searches for saddles and their ends with a learned potential, and not DFT (88 atoms): 26 s on one shared H100.", "rev-vdW-DF2 force constants of an adsorbate by finite differences in our DFT code, 2 runs (88 atoms): 483 to 992 s each on 16 vCPUs (AMD EPYC, Intel Xeon)."]}